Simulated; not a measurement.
{"formula": "Ba2US6", "space_group": "P4_2/nmc", "property": "orbital make-up of the electronic states", "method": {"name": "r²SCAN+rVV10, with Löwdin's projections of the states", "program": "our DFT code", "known_error": "In our tests on 61 crystals, our DFT code and VASP agreed within 0.05 eV on a centre and 1 point on a share nine times in ten, but another choice of orbitals often changes a share by 10 to 60% of itself, and typically moves a centre by 0.1 eV, or by 0.3 for an early metal's d and 0.7 for a metal's p."}, "notes": ["Our DFT code projects the states on free atoms' orbitals, made orthogonal by Löwdin's method, and our own script averages over energy, so counts and shares are approximate.", "A shell's centre is the mean energy of the middle 80% of its filled states, over all its element's atoms, and its marks are the means around their 10% and 90% points. Its count includes its share of the bonds, so a formally empty shell has one too.", "Energies are from the valence-band top, and states are counted down to −12 eV, or −17 for Ba 5p, U 6d and S 3p. A shell may have gaps between its marks, so its centre is a mean and needn't be a level. Weight in a distant band can pull a mark far out, and the centre too.", "In reality the 5f states of U are much changed by spin–orbit coupling and by correlation, which are left out, so their figures are only a rough guide.", "The shares of the highest filled and the lowest empty state are means over any states that are degenerate with them. Those within 0.3 eV can differ, since a flatter band nearby can outweigh that state.", "The rest of the states lies in shells that aren't named, such as most elements' outer s, or in no orbital, as between the atoms. Most metals' empty p shells aren't projected on, so their neighbours' counts and shares take in part of that weight.", "The empty d shell of Ba is projected on for the shares, and not for the counts.", "The d shells of Ba and U are wide enough to take in part of the neighbours' states, so their weight in the filled states can be too high.", "These states are calculated without spin–orbit coupling, which would split Ba 5p.", "The remaining notes are on the crystal's structure and ground state.", "A partly filled 5f shell has several states in r²SCAN, and a calculation can end in one that is up to 0.1 eV per atom above the lowest, with another gap and another ranking of the magnetic orders.", "The ground state's moments on uranium are the spins alone, without the orbital moments that spin–orbit coupling brings. The real moments on uranium, and their order, may be quite different, or they may vanish.", "r²SCAN puts the filled 5f levels of uranium too high and the empty ones too low, so the real gap may be much wider than r²SCAN's.", "With spin–orbit coupling a gap in r²SCAN+rVV10 is usually too narrow, so it needn't be nearer the real one than the gap without.", "r²SCAN+rVV10 can choose the wrong magnetic order, or give one to a crystal that really has none."], "caution": "The crystal's structure or ground state is in some doubt; see the notes after the results.", "structure": {"origin_choice": 2, "cell": {"a": 5.444, "c": 15.74}, "sites": [["Ba", "4c", 0.75, 0.25, 0.116], ["U", "2a", 0.75, 0.25, 0.75], ["S", "4d", 0.25, 0.25, 0.2274], ["S", "8g", 0.25, 0.559, 0.4166]], "relaxed_in": "r²SCAN+rVV10", "starting_structure": "a measured one from the Crystallography Open Database"}, "values": {"filled_shells": {"Ba 5p": {"electrons_per_atom": 6.0, "centre_eV": -13.32, "lower_mark_eV": -13.7, "upper_mark_eV": -12.3}, "U 6d": {"electrons_per_atom": 2.5, "centre_eV": null, "lower_mark_eV": null, "upper_mark_eV": -2.3}, "U 5f": {"electrons_per_atom": 2.9, "centre_eV": -1.0, "lower_mark_eV": -3.0, "upper_mark_eV": -0.2}, "S 3p": {"electrons_per_atom": 4.6, "centre_eV": -3.39, "lower_mark_eV": -6.1, "upper_mark_eV": -1.5}}, "shares_within_0.3_eV_of_the_valence_band_top_percent": {"U 5f": 82, "S 3p": 13, "Ba 5d": 3, "U 6d": 1, "the rest": 1}, "shares_within_0.3_eV_of_the_conduction_band_bottom_percent": {"U 5f": 76, "S 3p": 14, "Ba 5d": 4, "U 6d": 2, "the rest": 3}, "shares_of_the_highest_filled_state_percent": {"U 5f": 77, "S 3p": 19, "U 6d": 2, "Ba 5d": 1, "the rest": 1}, "shares_of_the_lowest_empty_state_percent": {"U 5f": 90, "U 6d": 4, "S 3p": 3, "Ba 5d": 2, "the rest": 1}, "other_spins_edge_below_the_valence_band_top_eV": 0.97, "other_spins_edge_above_the_conduction_band_bottom_eV": 0.13, "top_and_bottom_have_opposite_spins": false}, "ground_state": {"method": "r²SCAN+rVV10", "program": "our DFT code", "energy_above_hull_meV_per_atom": 0, "magnetic_order": "ferromagnetic", "kind_of_order_is_decided_in_this_method": false}, "notes_on_the_results": {"notes": ["Part of U 6d lies far down, among the s bands, which pull its lower mark down to −13.5 eV, and can pull its centre too, which comes out at −5.46 eV, so neither is given as a value.", "The highest energy at which Ba 5p holds most of the states is −13.05 eV, and the next band begins 0.30 eV above that.", "The remaining notes are on the crystal's structure and ground state.", "The magnetic order is undecided, since the lowest states are too close to rank with confidence.", "A distortion to a lower symmetry strains the crystal by up to 0.5% and shifts atoms by up to 0.02 Å, which is averaged out in the structure that is given."]}, "run_times": {"this_property": ["Our DFT code, r²SCAN+rVV10 single point with density of states, 2 runs (18 atoms, 108 k-points, 400-point k-mesh for the density of states, spin-polarised): 1.8 to 1.9 min each on 16 vCPUs (AMD EPYC).", "Of these, the runs added for the analysis of the shells (methods run: r²SCAN+rVV10) used 29 vCPU-minutes.", "Of these, the runs added for the analysis of the band edges (methods run: r²SCAN+rVV10) used 31 vCPU-minutes.", "A calculation may also rest on runs that weren't added for it."]}}